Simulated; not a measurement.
{"material": "amorphous Ge₆₂Nb₂₆Hf₁₂ oxide", "family": "optical oxide films and glasses", "design": {"base": "Ge", "second": "Nb", "second_percent": 26, "third": "Hf", "third_percent": 12, "fourth": null, "fourth_percent": 0}, "nominal_atomic_percent": {"Ge": 19.81, "Hf": 3.83, "Nb": 8.31, "O": 68.05}, "method": "One cell of this glass, which learned potentials quenched from the melt and DFT then relaxed. One cell's values scatter about the glass's. Springs kept the hot anions from pairing. So fast a quench leaves more disorder than a real glass has, and the composition may really crystallise or unmix. VASP then calculated the cells in r²SCAN+rVV10 at one k-point, without spin. A cell counts as relaxed if no force is over 0.15 eV/Å. A learned potential proposes how the ions follow a strain or a field, and directions in which it slides are pinned. That can leave one cell's modulus a fifth too high. The moduli are Voigt's averages, an upper bound. Neighbours are counted within 1.32 times the cation's usual distance to its three nearest anions, and their means are over the cations. The mean bond length averages each kind of bond's median. The formation energy is from the elements' crystals and molecules, whose runs had their own cutoff and k-meshes, with no correction. The electrons' responses are plain r²SCAN's. The spectrum is of independent electrons on a finer mesh, with the empty bands raised by HSE06's shift. Tauc's line is fitted where α is 30,000 to 200,000 per cm, and no gap is given where it ends well below the cells' lowest transitions. The index is at 633 nm, from ε∞ in a finite field, with that spectrum's dispersion.", "check_against_measurements": {"summary": "Against measurements on dense films and bulk glasses of oxides and oxynitrides, this method's mean error, and its root-mean-square error in a change, were: density 1% low and 5% (45 cases); Young's modulus 18% low and 21% (29 cases); index 1% high and 3% (34 cases); dielectric constant κ 3% low and 37% (76 cases); Tauc gap 13% low and 23% (31 cases, and 1 with no value). Over amorphous materials of all sorts, they were 1% high and 2% for 50 bond lengths, and 1% high and 13% for 53 coordination numbers. No formation energy or thermal conductivity was compared.", "properties": {"density": {"bar": "met", "least_change_taken_as_resolved": "12%"}, "Young's modulus": {"bar": "missed, with an error in a change of 21% (23% among films), against a bar of 11% and 64% for predicting no change", "least_change_taken_as_resolved": "26%"}, "refractive index": {"bar": "missed, with an error in a change of 4.1% among films, against a bar of 3.5% and 19% for predicting no change", "least_change_taken_as_resolved": "7%"}, "dielectric constant κ": {"bar": "missed, with an error in a change of 37% (45% among films), against a bar of 15% and 90% for predicting no change", "least_change_taken_as_resolved": "57%"}, "Tauc gap": {"bar": "missed, with an error in a change of 23%, against a bar of 9% and 39% for predicting no change", "least_change_taken_as_resolved": "26%"}, "mean bond length": {"bar": "missed, with an error in a change of 2.7% among films, against a bar of 2% and 22% for predicting no change", "least_change_taken_as_resolved": "4%"}, "mean coordination number": {"bar": "missed, with an error in a change of 13% (15% among films), against a bar of 10% and 69% for predicting no change", "least_change_taken_as_resolved": "17%"}}}, "atoms_in_the_cell": {"Ge": 20, "Hf": 3, "Nb": 8, "O": 66}, "density_g_per_cm3": 4.546, "mean_coordination": 4.903, "mean_bond_length_angstrom": 1.867, "formation_energy_ev_per_atom": -2.216, "failures": ["It gave no elastic constants. They came out unstable, which this method's noise can cause."], "structure_from_the_learned_potential": {"cubic_cell_side_angstrom": 11.154, "positions_angstrom": {"Ge": [[5.001, 9.262, 3.569], [4.181, 10.196, 9.397], [2.932, 2.778, 2.485], [9.875, 5.385, 8.513], [9.563, 6.139, 0.361], [10.199, 6.965, 3.713], [7.238, 4.538, 7.195], [7.43, 2.052, 2.394], [2.557, 0.054, 3.796], [7.946, 8.867, 4.368], [5.258, 3.65, 0.812], [0.457, 8.117, 0.853], [3.605, 7.851, 0.134], [3.879, 1.793, 5.561], [6.847, 1.969, 5.332], [9.778, 1.468, 4.264], [0.575, 4.171, 4.455], [1.916, 8.146, 4.513], [10.422, 9.763, 5.506], [7.814, 10.258, 1.498]], "Hf": [[3.582, 5.908, 3.15], [0.517, 3.606, 10.824], [10.567, 8.672, 8.63]], "Nb": [[5.45, 6.788, 5.48], [2.778, 7.645, 7.912], [2.04, 4.005, 7.664], [11.067, 0.097, 0.131], [7.141, 9.082, 10.024], [3.226, 1.932, 10.642], [5.641, 6.084, 9.705], [6.521, 7.082, 1.562]], "O": [[3.896, 8.035, 4.247], [6.59, 3.066, 6.629], [8.447, 1.246, 5.412], [6.927, 10.607, 11.075], [0.0, 9.716, 7.04], [7.9, 8.481, 0.767], [4.472, 3.607, 10.41], [1.059, 4.451, 6.127], [8.687, 9.259, 9.064], [5.669, 7.86, 11.046], [11.083, 10.366, 9.733], [10.45, 5.307, 4.122], [10.412, 7.607, 10.754], [1.714, 9.695, 3.783], [3.937, 2.527, 3.994], [10.816, 4.991, 0.747], [4.219, 10.758, 3.319], [1.908, 1.269, 2.747], [11.016, 2.611, 4.687], [8.605, 9.797, 3.089], [8.736, 9.416, 5.816], [1.979, 4.194, 3.381], [1.771, 6.764, 3.495], [2.894, 5.534, 7.897], [0.699, 9.778, 1.195], [8.929, 4.327, 7.479], [10.539, 7.315, 2.041], [4.175, 0.771, 9.473], [2.074, 7.767, 6.195], [10.675, 1.977, 10.974], [5.445, 0.973, 5.704], [4.205, 7.158, 1.64], [1.933, 7.293, 0.493], [6.764, 2.831, 3.823], [6.95, 5.855, 6.068], [2.043, 3.23, 0.879], [3.314, 2.866, 6.846], [6.128, 8.968, 2.296], [5.918, 5.439, 0.357], [4.755, 7.315, 7.059], [10.037, 6.929, 7.795], [8.5, 7.221, 4.056], [1.27, 7.752, 8.891], [3.21, 9.462, 8.145], [3.839, 6.96, 9.7], [6.228, 8.783, 4.892], [6.097, 4.735, 8.509], [1.901, 0.757, 11.074], [2.053, 2.965, 9.384], [2.671, 0.52, 5.487], [6.893, 3.067, 1.084], [5.871, 6.461, 3.262], [3.567, 9.566, 10.937], [8.176, 6.082, 1.438], [9.383, 10.91, 0.852], [4.209, 2.005, 1.23], [4.172, 4.291, 2.101], [11.061, 8.212, 4.698], [6.989, 7.112, 9.139], [4.189, 5.526, 5.04], [0.241, 4.511, 8.853], [9.189, 2.005, 2.701], [10.715, 11.145, 4.486], [5.755, 9.656, 8.885], [8.959, 5.394, 10.013], [6.898, 0.416, 2.35]]}}, "structure_relaxed_by_dft": {"cubic_cell_side_angstrom": 11.143, "positions_angstrom": {"Ge": [[4.981, 9.252, 3.578], [4.188, 10.19, 9.357], [2.933, 2.773, 2.473], [9.861, 5.4, 8.507], [9.558, 6.163, 0.381], [10.163, 6.951, 3.71], [7.231, 4.522, 7.185], [7.443, 2.06, 2.377], [2.527, 0.048, 3.789], [7.929, 8.874, 4.377], [5.259, 3.639, 0.801], [0.456, 8.143, 0.872], [3.614, 7.869, 0.149], [3.876, 1.788, 5.555], [6.842, 1.958, 5.304], [9.785, 1.466, 4.243], [0.578, 4.181, 4.446], [1.905, 8.113, 4.516], [10.432, 9.755, 5.499], [7.792, 10.238, 1.495]], "Hf": [[3.585, 5.884, 3.162], [0.531, 3.61, 10.807], [10.57, 8.678, 8.634]], "Nb": [[5.443, 6.782, 5.492], [2.771, 7.607, 7.914], [2.025, 3.994, 7.661], [11.057, 0.108, 0.154], [7.142, 9.061, 10.006], [3.236, 1.918, 10.615], [5.625, 6.084, 9.694], [6.502, 7.065, 1.572]], "O": [[3.879, 8.021, 4.264], [6.565, 3.064, 6.597], [8.443, 1.23, 5.382], [6.88, 10.577, 11.077], [0.029, 9.711, 7.034], [7.892, 8.451, 0.76], [4.46, 3.609, 10.388], [1.068, 4.475, 6.115], [8.691, 9.27, 9.059], [5.646, 7.851, 11.048], [11.108, 10.34, 9.756], [10.411, 5.287, 4.101], [10.414, 7.632, 10.743], [1.688, 9.675, 3.816], [3.936, 2.524, 3.986], [10.803, 4.992, 0.737], [4.188, 10.739, 3.283], [1.888, 1.273, 2.736], [11.021, 2.61, 4.68], [8.598, 9.798, 3.091], [8.74, 9.412, 5.821], [1.991, 4.193, 3.376], [1.762, 6.735, 3.484], [2.898, 5.516, 7.918], [0.707, 9.8, 1.255], [8.924, 4.321, 7.477], [10.504, 7.309, 2.028], [4.171, 0.78, 9.407], [2.063, 7.709, 6.197], [10.674, 1.977, 10.959], [5.443, 0.948, 5.677], [4.2, 7.158, 1.658], [1.937, 7.327, 0.514], [6.782, 2.855, 3.804], [6.952, 5.848, 6.062], [2.05, 3.236, 0.875], [3.299, 2.859, 6.841], [6.136, 8.951, 2.314], [5.893, 5.434, 0.356], [4.762, 7.28, 7.095], [10.034, 6.943, 7.78], [8.46, 7.22, 4.045], [1.273, 7.741, 8.908], [3.228, 9.433, 8.11], [3.83, 6.973, 9.699], [6.204, 8.788, 4.907], [6.096, 4.733, 8.507], [1.909, 0.761, 11.066], [2.052, 2.957, 9.376], [2.664, 0.511, 5.485], [6.907, 3.067, 1.052], [5.844, 6.456, 3.285], [3.576, 9.584, 10.907], [8.149, 6.067, 1.449], [9.36, 10.872, 0.822], [4.217, 1.993, 1.22], [4.181, 4.285, 2.099], [11.044, 8.183, 4.698], [6.991, 7.111, 9.142], [4.175, 5.521, 5.061], [0.239, 4.517, 8.845], [9.211, 2.0, 2.667], [10.732, 11.137, 4.474], [5.774, 9.664, 8.86], [8.945, 5.43, 10.01], [6.892, 0.423, 2.356]]}}, "run_times": ["melt and quench on the learned potential PET-MAD-S 1.6 (with VASP's single points, to correct its pressure), 6 runs (97 to 100 atoms): 9,484 to 16,472 s each on 4 vCPUs (AMD EPYC).", "r²SCAN+rVV10 relaxation in VASP, 6 runs (97 to 100 atoms): 429 to 3,405 s each on 16 vCPUs (AMD EPYC, Intel Xeon).", "r²SCAN response to a field in VASP, 4 runs (97 to 100 atoms): 1,697 to 5,860 s each on 16 vCPUs (AMD EPYC, Intel Xeon).", "r²SCAN response to a field in VASP (again, by damped steps, as the Born charges had missed their sum rule), 2 runs (97 to 100 atoms): 2,999 to 5,361 s each on 16 vCPUs (AMD EPYC, Intel Xeon).", "r²SCAN+rVV10 force constants in VASP, 4 runs (97 to 100 atoms): 1,325 to 2,080 s each on 16 vCPUs (AMD EPYC, Intel Xeon).", "r²SCAN+rVV10 elastic constants in VASP, 5 runs (97 to 100 atoms): 2,374 to 3,619 s each on 16 vCPUs (AMD EPYC, Intel Xeon).", "HSE06 levels in VASP, 4 runs (97 to 100 atoms): 285 to 504 s each on 16 vCPUs (AMD EPYC, Intel Xeon).", "r²SCAN optical spectrum in VASP, 4 runs (97 to 100 atoms): 633 to 1,777 s each on 16 vCPUs (AMD EPYC).", "r²SCAN+rVV10 elastic constants in VASP, with no result: 2,130 s on 16 vCPUs (AMD EPYC)."]}